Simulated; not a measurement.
{"formula": "Ba3TiO5", "space_group": "I4/mcm", "property": "Seebeck coefficient against doping and temperature", "of": {"carriers": "electrons"}, "method": {"name": "Boltzmann equation at a constant relaxation time, on HSE06's bands with spin–orbit coupling, as our own script fitted them to its levels and r²SCAN's", "program": "The DFT code and BoltzTraP2 26.3.1", "known_error": "In our only tests with gaps over 1 eV in r²SCAN, on three oxides and TiCoSb, whose gaps reach 2.2 eV, it fell short of all 14 measured coefficients, typically by a third."}, "notes": ["BoltzTraP2 interpolated the bands from 339 k-points that symmetry leaves distinct, and misses further points near the edges by about 2 meV.", "Each mass is that of one parabolic band with as many electrons and the same conductivity or Seebeck coefficient.", "The values without an axis are for grains of all orientations side by side.", "While one sign of carrier conducts, the coefficient depends on how the relaxation time changes with energy, and not on its length. The second set of values has scattering in proportion to the density of states, which in doped crystals missed measurements by more, nearly always falling short, and sometimes had the wrong sign.", "The highest power factor is sought among the dopings of 10¹⁷ to 10²¹ per cm³ that give the coefficient the carriers' own sign, and leave the Fermi level within 0.5 eV of the gap.", "Doping only moves the Fermi level in the static crystal's bands, which is crude at 10²¹ per cm³. Phonon drag and polarons are left out, and whether the crystal can be so doped or so heated isn't calculated.", "The remaining notes are on the crystal's structure and ground state.", "In a wide-gap oxide of Ti, V, Nb, Ta, Mo or W, the gap in r²SCAN is typically 0 to 15% below the measured edge of absorption, by our tests."], "structure": {"cell": {"a": 7.31, "c": 11.894}, "sites": [["Ba", "4a", 0, 0, 0.25], ["Ba", "8h", 0.1799, 0.6799, 0], ["Ti", "4b", 0, 0.5, 0.25], ["O", "4c", 0, 0, 0], ["O", "16l", 0.1391, 0.6391, 0.3427]], "relaxed_in": "r²SCAN", "starting_structure": "a calculated one from the Materials Project"}, "values": {"net_doping_per_cm3": [1e+18, 1e+19, 1e+20, 1e+21], "seebeck_coefficient_microvolt_per_K": {"300 K": [-588, -393, -220, -79], "600 K": [-701, -504, -309, -125], "900 K": [-741, -543, -345, -149]}, "seebeck_coefficient_with_scattering_by_density_of_states_microvolt_per_K": {"300 K": [-480, -285, -117, -70], "600 K": [-621, -424, -240, -111], "900 K": [-695, -498, -305, -136]}, "seebeck_coefficient_by_axis_microvolt_per_K": {"a": {"300 K": [-570, -374, -202, -71], "600 K": [-686, -488, -294, -118], "900 K": [-731, -533, -336, -145]}, "c": {"300 K": [-611, -416, -239, -85], "600 K": [-716, -518, -321, -130], "900 K": [-749, -551, -352, -152]}}, "conductivity_over_relaxation_time_1e18_per_ohm_m_s": {"300 K": [0.02, 0.2, 1.9, 18], "600 K": [0.018, 0.18, 1.8, 17], "900 K": [0.017, 0.17, 1.7, 16]}, "conductivity_over_relaxation_time_by_axis_1e18_per_ohm_m_s": {"a": {"300 K": [0.016, 0.16, 1.5, 12], "600 K": [0.013, 0.13, 1.3, 11], "900 K": [0.012, 0.12, 1.1, 10]}, "c": {"300 K": [0.027, 0.27, 2.8, 31], "600 K": [0.029, 0.29, 2.9, 30], "900 K": [0.029, 0.29, 2.9, 28]}}, "fermi_level_above_the_conduction_band_bottom_eV": {"300 K": [-0.1, -0.04, 0.03, 0.15], "600 K": [-0.27, -0.15, -0.03, 0.13], "900 K": [-0.47, -0.29, -0.11, 0.11]}, "conductivity_mass_in_electron_masses": {"300 K": [1.4, 1.4, 1.4, 1.6], "600 K": [1.5, 1.5, 1.5, 1.6], "900 K": [1.6, 1.6, 1.6, 1.7]}, "seebeck_mass_in_electron_masses": {"300 K": [2.1, 2.1, 2.4, 2.8], "600 K": [2.5, 2.5, 2.5, 2.4], "900 K": [2.3, 2.3, 2.3, 2.0]}, "highest_power_factor_over_relaxation_time_1e10_W_per_m_K2_s": {"300 K": 14, "600 K": 29, "900 K": 38}, "doping_at_that_power_factor_per_cm3": {"300 K": 5e+20, "600 K": 6e+20, "900 K": 7e+20}, "seebeck_coefficient_at_that_power_factor_microvolt_per_K": {"300 K": -126, "600 K": -161, "900 K": -179}, "gap_of_these_bands_eV": 4.14}, "ground_state": {"method": "r²SCAN", "program": "dft", "energy_above_hull_meV_per_atom": 0, "magnetic_order": "none"}, "notes_on_the_results": {"notes": ["The bands are r²SCAN's, corrected by a fit to HSE06's own levels at 35 k-points. Near the edges the fit misses a point that is left out of it by about 2 meV, on average.", "The bands have a gap of 4.14 eV, against a gap of 3.15 eV in r²SCAN with spin–orbit coupling.", "Within 0.3 eV of their bottom, the conduction bands have minima at the zone-boundary point k = (0, 0, 1) (one valley) and at the zone-boundary point k = (0.5, 0.5, 0) (2 valleys, 0.06 eV higher). Here k is in the reciprocal axes of the conventional cell. Valleys with a barrier of under 15 meV between them count as one."]}, "run_times": {"this_property": ["r²SCAN+SOC single point with band energies, 8 runs (18 atoms, 32 k-points): from 23 s (bands at 6 k-points) to 6.5 min (bands at 80 k-points) on 16 vCPUs, summing to 19 min.", "Gaussian-process model of a hybrid's correction to the bands, 3 runs: 2 to 4 s each on 4 vCPUs, summing to 8 s.", "HSE06+SOC single point with band energies, 3 runs (18 atoms, 16 k-points, light settings): from 7.2 min (bands at 9 k-points) to 19 min (bands at 12 k-points) on 32 vCPUs (AMD EPYC), summing to 35 min.", "BoltzTraP2, band interpolation and Boltzmann transport (18 atoms, 15 bands, 339 irreducible k-points): 5 s on 4 vCPUs (Intel Xeon).", "BoltzTraP2, band interpolation and search for valleys (18 atoms, 15 bands, 339 irreducible k-points): 2 s on 4 vCPUs (Intel Xeon).", "Together these used 24 vCPU-hours."]}}